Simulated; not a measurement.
{"formula": "Sn2Te3", "space_group": "Pnma", "property": "band gap", "method": {"name": "HSE06, without phonons or spin–orbit coupling, but for the values that name the coupling", "program": "dft", "known_error": "In our tests HSE06 closed several narrow gaps, of up to 0.3 eV, and an optical one of 0.75 eV. A zero can also be false where the real crystal has a lower symmetry."}, "notes": ["The calculation keeps the crystal's symmetry, so it could miss a gap that needs orbitals or charges to order, or atoms to pair."], "caution": "The crystal's structure or ground state is in some doubt; see the notes after the results.", "structure": {"cell": {"a": 9.668, "b": 4.292, "c": 16.143}, "sites": [["Sn", "4c", 0.0138, 0.25, 0.2051], ["Sn", "4c", 0.3013, 0.25, 0.9322], ["Te", "4c", 0.0024, 0.25, 0.3926], ["Te", "4c", 0.1919, 0.25, 0.7658], ["Te", "4c", 0.3897, 0.25, 0.5045]], "relaxed_in": "r²SCAN+rVV10", "starting_structure": "a guess, made by putting other elements into another crystal's structure, and relaxing or resizing it with learned potentials"}, "values": {"band_gap_eV": 0.0, "band_gap_with_spin_orbit_eV": 0.0}, "ground_state": {"method": "r²SCAN+rVV10", "program": "dft", "energy_above_hull_meV_per_atom": 42, "band_gap_eV": 0.0, "band_gap_with_spin_orbit_eV": 0.0, "magnetic_order": "none"}, "notes_on_the_results": {"notes": ["The valence and conduction bands overlap, by at least 0.25 eV.", "When HSE06 is made self-consistent with spin–orbit coupling, any gap is still under 0.05 eV.", "The remaining notes are on the crystal's structure and ground state.", "Another structure of this formula, one from Alexandria in space group R-3m, lies 42 meV per atom below the crystal."]}, "run_times": {"this_property": ["HSE06 single point with band energies (20 atoms, 24 k-points, bands at 11 k-points): 61 s on 32 vCPUs (AMD EPYC).", "HSE06+SOC single point with band energies (20 atoms, 24 k-points, bands at 2 k-points): 12 min on 16 vCPUs (Intel Xeon).", "Together these used 3.8 vCPU-hours."]}}